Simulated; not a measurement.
{"formula": "C15H23AlSi", "space_group": "P-1", "property": "refractive index and optical absorption", "method": {"name": "r²SCAN+rVV10 by independent particles, moved to HSE06's gap, without excitons, local fields, phonons or spin–orbit coupling", "program": "dft", "known_error": "In our tests on three crystals of molecules or rare-gas atoms the refractive index was 6 to 9% too high, partly because their relaxed cells are denser than the measured ones."}, "notes": ["Local fields, which are strong in a molecule or a molecular ion, would lower the index most along its bonds, and can halve the birefringence.", "The onsets rest on HSE06's gap, which is too narrow in such crystals, and leave out excitons, which lower a real edge and so take back much of that error, or reverse it. In our two tests, that gap lay 0.3 and 0.4 eV above the measured edge of absorption.", "Coordinates of k are in the reciprocal axes of the conventional cell.", "The remaining notes are on the crystal's structure and ground state.", "In a crystal of molecules, the gap in r²SCAN+rVV10 was typically 35 to 45% narrower than by G₀W₀ in our tests."], "values": {"refractive_index_at_long_wavelengths": 1.74, "electronic_permittivity": 3.04, "refractive_index_at_589_nm": 1.8, "refractive_index_at_589_nm_by_polarisation": {"at 38° from a": 1.66, "at 14° from b": 1.79, "at 22° from c": 1.94}, "birefringence_at_long_wavelengths": 0.229, "birefringence_at_589_nm": 0.277, "abbe_number": 17, "onset_of_direct_absorption_at_1_per_μm_eV": 3.53, "onset_above_band_gap_eV": 0.08, "onset_of_direct_absorption_at_10_per_μm_eV": 3.69, "direct_absorption_at_589_nm_per_μm": 0, "efficiency_of_an_ideal_solar_cell_0.5_μm_thick_by_direct_absorption_percent": 1.1}, "structure": {"cell": {"a": 9.07, "b": 9.282, "c": 10.426, "alpha": 94.96, "beta": 101.47, "gamma": 118.96}, "sites": [["Al", "2i", 0.119, 0.0616, 0.1159], ["Si", "2i", 0.1273, 0.3795, 0.3378], ["C", "2i", 0.0562, 0.5776, 0.709], ["C", "2i", 0.0873, 0.2404, 0.4622], ["C", "2i", 0.1461, 0.2808, 0.1832], ["C", "2i", 0.1491, 0.1294, 0.9301], ["C", "2i", 0.1856, 0.3707, 0.0865], ["C", "2i", 0.2103, 0.3053, 0.9643], ["C", "2i", 0.2109, 0.0793, 0.8318], ["C", "2i", 0.2729, 0.9626, 0.3348], ["C", "2i", 0.2493, 0.8255, 0.1088], ["C", "2i", 0.2837, 0.9874, 0.1928], ["C", "2i", 0.3093, 0.4161, 0.8916], ["C", "2i", 0.3148, 0.1915, 0.7629], ["C", "2i", 0.3338, 0.5877, 0.4176], ["C", "2i", 0.36, 0.3592, 0.7907], ["C", "2i", 0.4689, 0.1288, 0.2003], ["H", "2i", 0.022, 0.4788, 0.7669], ["H", "2i", 0.0369, 0.8794, 0.5737], ["H", "2i", 0.0836, 0.5352, 0.6203], ["H", "2i", 0.0867, 0.3025, 0.5558], ["H", "2i", 0.1427, 0.863, 0.3358], ["H", "2i", 0.1217, 0.7172, 0.1041], ["H", "2i", 0.1777, 0.6887, 0.7701], ["H", "2i", 0.191, 0.2107, 0.4871], ["H", "2i", 0.1739, 0.9481, 0.8067], ["H", "2i", 0.2111, 0.4998, 0.096], ["H", "2i", 0.3046, 0.0782, 0.4003], ["H", "2i", 0.2536, 0.8362, 0.0057], ["H", "2i", 0.3181, 0.6548, 0.5005], ["H", "2i", 0.3676, 0.9271, 0.3806], ["H", "2i", 0.352, 0.5487, 0.9179], ["H", "2i", 0.3504, 0.7965, 0.1522], ["H", "2i", 0.3576, 0.1473, 0.6863], ["H", "2i", 0.3652, 0.6678, 0.3445], ["H", "2i", 0.4387, 0.4468, 0.736], ["H", "2i", 0.4466, 0.5742, 0.4568], ["H", "2i", 0.4342, 0.9019, 0.7494], ["H", "2i", 0.5022, 0.2502, 0.2576], ["H", "2i", 0.4867, 0.1454, 0.1007]], "relaxed_in": "r²SCAN+rVV10", "starting_structure": "a measured one from the Crystallography Open Database"}, "ground_state": {"method": "r²SCAN+rVV10", "program": "dft", "energy_above_hull_meV_per_atom": 120, "magnetic_order": "none"}, "notes_on_the_results": {"notes": ["Every transition is moved up by 0.81 eV, which makes the least direct gap 3.50 eV, as in HSE06. The band gap in HSE06 is 3.45 eV, and without phonons nothing is absorbed between the two.", "The transition across r²SCAN+rVV10's least direct gap, at a point near k = (0.29, 0.16, 0.31), is weak: its Kane energy 2|p|²/m is 0.05 eV, as a mean over polarisations. The first transition at that point whose mean Kane energy is 1 eV or more lies 0.95 eV higher.", "Some polarisation reaches 1 per μm at 3.51 eV, and at 3.61 eV all of them do, a spread of 0.10 eV. The first polarisation lies at 36° from a and the last at 54° from b, 87° apart.", "Up to 11 eV, the mean ε₂, smoothed by 0.1 eV, has peaks of 2.3 at 4.0 eV, 1.8 at 4.5 eV, 1.8 at 5.3 eV and 1.3 at 6.4 eV.", "The remaining notes are on the crystal's structure and ground state.", "Its volume ends 6% smaller than in the measured structure from which it began. The calculation leaves out thermal and zero-point expansion."]}, "run_times": {"this_property": ["HSE06 single point with band energies (80 atoms, 12 k-points, bands at 8 k-points): 70 s on 32 vCPUs (Intel Xeon).", "r²SCAN+rVV10 single point with independent-particle optics (80 atoms, 3×3×3 k-mesh, 274 bands, k·p interpolation between the k-points): 71 s on 16 vCPUs (AMD EPYC).", "r²SCAN+rVV10 single point with independent-particle optics (80 atoms, 3×3×3 k-mesh, 1 k-point for the optics, 109 empty bands): 23 s on 16 vCPUs (AMD EPYC).", "Together these used 62 vCPU-minutes."]}}